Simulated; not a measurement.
{"formula": "Rh2IrZn", "space_group": "Cm", "property": "optical response and colour of a metal", "method": {"name": "r²SCAN", "program": "dft", "known_error": "In our tests on 21 metals, its reflectance near 633 nm missed the measured one by 4 percentage points in the median, but by 19 to 28 in copper, TiN and AuAl₂, and in an earlier test by 38 in VN."}, "notes": ["The spectrum is that of independent particles, without local fields or spin–orbit coupling. The free electrons' damping isn't calculated, but taken as 0.1 eV. The transitions between bands are smeared by 0.1 eV, and their lifetimes, which would smooth peaks and dips, are left out.", "A reflectance is a flat surface's at normal incidence, and the colour is that of its mirror reflection in daylight. They and ε are means over polarisations. The film is free-standing and has that mean ε, and the sunlight is AM1.5G. The sphere is far smaller than the wavelength, and a value for a range is a mean over photon energy.", "The lowest plasmon is taken as the first energy at which ε₁ rises through zero with an ε₂ under 2, or under 5 if that zero is sharp."], "structure": {"cell": {"a": 8.889, "b": 2.715, "c": 4.64, "beta": 100.33}, "sites": [["Rh", "2a", 0, 0, 0], ["Rh", "2a", 0.25, 0, 0.7297], ["Ir", "2a", 0.5039, 0, 0.5053], ["Zn", "2a", 0.7516, 0, 0.2317]], "relaxed_in": "r²SCAN", "starting_structure": "a calculated one from the Alexandria database"}, "values": {"unscreened_plasma_energy_of_free_electrons_eV": 5.44, "least_unscreened_plasma_energy_over_polarisations_eV": 3.37, "polarisation_of_plasmon_and_onset": "in the direction in which the crystal conducts best", "lowest_plasmon_eV": null, "interband_onset_eV": null, "reflectance_percent": {"450 nm": 66, "550 nm": 69, "633 nm": 73, "650 nm": 73}, "permittivity_at_633_nm": {"ε1": -18, "ε2": 30}, "interband_ε2": {"0.5 eV": 133, "0.75 eV": 91, "1 eV": 71, "1.25 eV": 58, "1.5 eV": 48, "2 eV": 28, "3 eV": 18, "5 eV": 6.1}, "plasmonic_quality_−ε1/ε2_at_633_nm": 0.6, "colour_CIELAB": {"L*": 87, "a*": 1, "b*": 2, "C*": 3}, "sunlight_absorbed_by_an_opaque_piece_percent": 27, "daylight_through_a_10_nm_film_percent": 14, "width_of_hyperbolic_range_eV": 0.0, "absorption_of_a_small_sphere_in_water_um2_per_um3": {"400 to 700 nm": 10, "700 to 1350 nm": 2.3}, "mean_interband_ε2_from_800_to_2500_nm": 77}, "ground_state": {"method": "r²SCAN", "program": "dft", "energy_above_hull_meV_per_atom": 66, "magnetic_order": "none"}, "notes_on_the_results": {"notes": ["The free electrons' plasma energy is 5.44 eV (6.9 along b, 5.4 along c and 3.4 perpendicular to the bc plane). The plasmon is given for light polarised in the direction in which the crystal conducts best. That polarisation's ε₁ first rises through zero at 6.78 eV, but with an ε₂ of 4.5 that is too damped to count as a plasmon. With such a loss a zero counts only if its width is under a fifth of its energy, and this one's width is 3.39 eV. That polarisation has no plasmon up to 24 eV.", "For light polarised in the direction in which the crystal conducts best, the ε₂ of the transitions between bands is already over 1 at 0.3 eV, the lowest energy that is looked at, so no onset is given.", "At 633 nm, depending on the polarisation, the reflectance runs from 71 to 75%, a contrast of 3 points by the unrounded values.", "The absorption of a small sphere of it in water has no strong, clear peak between 0.5 and 5 eV, but rises to 87 μm² per μm³ by 5 eV. The sphere's plasmon needs ε₁ near −3.5 and a small ε₂.", "From 0.3 eV, the lowest energy that is looked at, to 1.36 eV, ε₁ is negative for one polarisation and positive for another, and that is the widest of several such stretches. But to count as hyperbolic it has to be larger in size than ε₂ in both, and no such range is 0.05 eV wide. Within that stretch it comes nearest at 0.44 eV, where ε is −173 + 196i along b and 53 + 110i nearly perpendicular to the bc plane."]}, "run_times": {"this_property": ["r²SCAN single point with independent-particle optics (4 atoms, 1,024 k-points, 66 bands, k·p interpolation between the k-points): 2.3 min on 4 vCPUs (Intel Xeon)."]}}